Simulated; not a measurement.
{"material": "amorphous SiO₂/largely crystalline HfO₂ with an oxide layer of 50% B and 50% Sc, at 10.9×10¹⁴ cations/cm²", "family": "thinner and thicker dipole layers between amorphous silica and largely crystalline hafnia", "design": {"dopant": "Sc", "codopant": "B", "share": 50, "cations": 12}, "added_cations_1e14_per_cm2": {"B": 5.44, "Sc": 5.44}, "method": "Learned potentials made this structure. NEP89 quenched the two films, and PET-MAD relaxed them, and then, with every mass set to 25 u, melted the middle of the stack at 5000 K, held it at 3200 K for 4.5 ps, cooled it to 1400 K in 9 ps and then to 100 K, and relaxed it. r²SCAN at 500 eV (PAW, Γ point, dipole correction) then relaxed it for up to 12 steps, towards 0.12 eV/Å. Atoms tagged 0 stayed where the potentials put them, and those tagged 2 moved as one body. The undoped stacks' and crystalline oxides' values were calculated beforehand in the DFT code, with the same PAW files. A threshold shift is the vacuum step of a blank, which is the same stack with a layer of HfO₂, less this stack's. The blank's layer has as many cations as this one. What HSE06 adds to the blank is taken from a blank with eight. No cell was tested for whether bonds still join the silica to the hafnia.", "check_against_measurements": "At this dose the method failed its check. With La, Al and Y, mean shifts from the blank were 0.37 V off, where predicting no shift gives 0.29, though the three came out in the measured order. From the stack with no layer, which wasn't the check's zero, they were 0.20 V off. The measured values were interpolated or scaled from other doses, and the other elements and quantities are unchecked at this one. No measured shift was compared for B. Measured with Sc alone, in other stacks: −0.05 V for a whole film of its oxide, with fixed charge taken out (Adachi et al., ECS Transactions 11(4), 157, 2007).", "limits": "There is no silicon channel, gate metal or fixed charge, and the layer was put at the interface by hand. The potentials have no explicit long-range electrostatics. PET-MAD's energies favour large dipoles more than r²SCAN's do, so it probably exaggerates differences between layers. The slab's free faces can set its gap. The melt's height is fixed by an assumed volume for each oxide, which the added thickness mostly repeats.", "note": "This is one small glass. Its step scatters from glass to glass by 0.6 to 1.2 V, depending on the layer, so only the mean of many is a prediction. A state's shares are as the DFT code divides it among the atoms, and another division would give other shares.", "zero_of_the_shifts": "The blank only adds HfO₂ to HfO₂, which should shift nothing, yet its vacuum step lies 0.41 ± 0.05 V from that of the stack with no layer, for an unknown cause. So the zero of these shifts is unsure by about that much, and those from the blank were mostly more negative than the measured ones. This layer's mean shift is negative from the blank and positive from the stack with no layer, so the calculation doesn't show which way it moves a threshold.", "threshold_shift_of_all_cells_V": {"mean": -0.246, "standard_error": 0.081, "cells": 127, "mean_from_the_stack_with_no_layer": 0.161}, "r2SCAN": {"vacuum_step_hafnia_less_silica_eV": -1.35, "slab_gap_eV": 4.164, "highest_filled_state_shares": {"Si": 0.01, "O": 0.92, "Hf": 0.0, "Sc": 0.04, "B": 0.03}, "lowest_empty_state_shares": {"Si": 0.0, "O": 0.4, "Hf": 0.58, "Sc": 0.02, "B": 0.0}, "threshold_shift_V": 0.087, "largest_force_left_eV_per_angstrom": 0.075, "dopants": {"B": {"effective_coordination_number": 2.79, "oxygen_bond_angstrom": 1.349, "share_of_its_oxygens_on_Si": 0.33, "share_of_its_oxygens_on_Hf": 0.2}, "Sc": {"effective_coordination_number": 4.51, "oxygen_bond_angstrom": 2.051, "share_of_its_oxygens_on_Si": 0.38, "share_of_its_oxygens_on_Hf": 0.46}}, "Si_O_Si_bridges": 41, "oxygens_on_one_Si": 14, "O_O_bonds": 0}, "structure_from_the_learned_potentials": {"cell_angstrom": [10.5, 10.5, 30.0], "elements": "Si Si O O Si O Si O Si Si O O O O O O Si O O Si O O Si O O O O O Si O O O O Si O O Si Si O O Si O Si Si O O Si Si O O O O O O Si O O O O O O O Si O O Si O Si Si O O Si O O O Hf Hf O Hf Hf O Hf Hf O O O O O O Hf O O O O O O O O O Hf Hf O O O Hf Hf O O O Hf O O O O Hf O Hf O O Hf Hf O Hf Hf Hf Hf O O O O O Hf O Hf O O O O O Hf O O O Hf Sc O Sc O Sc O O Sc O O O O O B Sc O O B B O O Sc B O B O O O B O", "tags": "101011110001111000100001101100000001100111100011101010011100011000010001112212221112122122111221222121121112122221211122121121211122221121211122111111111111111111111111111111", "positions_angstrom": [[0.462, 4.992, 13.912], [3.743, 7.962, 6.279], [1.01, 9.584, 17.324], [6.683, 7.696, 8.174], [9.881, 4.976, 10.982], [1.364, 7.983, 9.529], [6.937, 0.85, 11.634], [2.709, 5.615, 9.348], [7.82, 4.75, 7.332], [2.595, 2.684, 7.608], [5.491, 1.182, 6.445], [2.702, 0.313, 15.844], [8.375, 7.338, 12.592], [7.327, 0.42, 13.16], [5.967, 10.316, 10.806], [7.615, 5.301, 8.85], [2.109, 6.927, 8.588], [10.08, 1.79, 8.444], [6.513, 6.72, 10.626], [6.416, 6.373, 9.058], [4.412, 10.348, 8.407], [3.906, 3.559, 7.927], [4.159, 0.345, 6.871], [6.207, 2.311, 11.717], [8.38, 0.874, 10.875], [9.396, 4.462, 7.168], [3.819, 2.939, 12.689], [4.102, 1.517, 10.459], [6.806, 7.455, 6.562], [1.114, 6.364, 7.456], [6.284, 1.548, 8.941], [2.072, 2.208, 9.044], [2.573, 7.153, 5.426], [4.028, 4.717, 9.048], [5.128, 5.672, 8.395], [10.475, 3.697, 10.137], [10.24, 7.904, 9.625], [6.64, 1.864, 7.376], [7.368, 5.939, 6.306], [1.986, 5.005, 14.41], [2.881, 1.412, 17.023], [0.306, 4.953, 12.312], [9.752, 0.08, 11.243], [9.496, 8.738, 6.634], [3.752, 9.564, 5.978], [1.523, 3.654, 6.935], [1.938, 9.373, 15.956], [0.538, 2.246, 9.653], [4.568, 4.106, 10.453], [0.493, 5.216, 5.239], [8.339, 4.926, 11.457], [6.892, 3.44, 7.099], [8.039, 4.037, 19.201], [9.544, 8.254, 8.195], [1.056, 6.641, 5.864], [10.001, 6.389, 10.143], [9.842, 9.096, 10.638], [0.445, 1.082, 10.801], [3.296, 7.754, 7.843], [2.926, 1.389, 6.717], [8.011, 1.134, 6.978], [9.624, 10.302, 12.887], [4.697, 2.757, 11.321], [10.473, 7.84, 5.681], [5.292, 7.533, 5.946], [9.605, 1.288, 6.95], [10.063, 10.273, 6.569], [5.148, 0.598, 9.628], [0.107, 3.94, 6.231], [7.954, 8.522, 6.092], [10.096, 2.412, 5.842], [7.418, 6.224, 11.931], [8.572, 5.158, 16.867], [8.37, 9.463, 20.487], [1.828, 4.037, 22.944], [8.548, 0.536, 24.326], [7.026, 2.32, 19.579], [4.546, 7.542, 22.751], [3.301, 0.538, 24.336], [5.962, 2.288, 23.226], [6.298, 5.692, 12.967], [1.529, 9.165, 19.321], [1.663, 2.362, 19.42], [9.799, 4.04, 22.74], [8.668, 1.315, 18.895], [9.798, 0.539, 22.744], [4.597, 2.292, 24.702], [3.129, 9.44, 20.621], [4.547, 0.542, 22.748], [0.715, 5.788, 23.226], [3.166, 2.234, 20.794], [8.381, 5.804, 20.936], [0.418, 2.355, 21.097], [9.796, 7.539, 22.741], [1.827, 7.54, 22.946], [5.65, 9.244, 20.978], [9.845, 2.291, 24.7], [7.405, 9.289, 24.75], [7.405, 5.784, 24.755], [6.863, 9.136, 19.04], [5.962, 9.288, 23.228], [0.264, 3.95, 19.075], [5.525, 3.881, 19.132], [2.155, 2.288, 24.761], [9.404, 7.596, 20.634], [9.538, 0.627, 20.689], [0.277, 7.547, 19.206], [2.156, 9.289, 24.76], [0.375, 9.281, 21.091], [3.3, 7.538, 24.338], [7.077, 0.538, 22.934], [4.547, 4.046, 22.75], [1.827, 0.538, 22.948], [0.529, 0.562, 19.288], [0.714, 2.288, 23.23], [5.658, 2.262, 21.122], [6.909, 5.754, 19.395], [5.659, 5.778, 21.026], [9.846, 9.284, 24.7], [8.551, 7.535, 24.327], [9.483, 4.079, 20.698], [7.404, 2.286, 24.749], [4.417, 0.537, 20.527], [4.204, 7.58, 20.587], [0.714, 9.288, 23.229], [1.591, 5.839, 19.284], [7.077, 4.038, 22.936], [10.382, 6.36, 14.568], [1.0, 5.686, 17.288], [3.119, 0.802, 18.6], [7.074, 7.536, 22.942], [3.3, 4.038, 24.337], [9.846, 5.786, 24.697], [8.55, 4.036, 24.325], [0.429, 5.718, 21.028], [8.438, 9.708, 17.543], [4.597, 5.789, 24.712], [8.326, 2.308, 21.135], [2.154, 5.789, 24.757], [4.207, 4.05, 20.682], [9.465, 2.199, 16.287], [8.0, 7.413, 19.099], [4.599, 9.291, 24.706], [5.96, 5.786, 23.233], [4.906, 7.351, 16.64], [8.323, 8.814, 15.324], [10.214, 4.184, 17.021], [9.045, 1.824, 13.986], [1.928, 6.502, 15.711], [5.534, 6.888, 14.879], [10.143, 3.809, 14.78], [4.407, 4.21, 17.388], [2.766, 7.532, 19.047], [3.091, 8.25, 16.192], [1.421, 2.153, 17.33], [6.278, 5.56, 17.305], [1.586, 2.162, 13.577], [2.663, 2.577, 13.176], [9.933, 0.6, 17.472], [3.613, 5.784, 16.692], [7.003, 5.017, 15.096], [6.24, 5.9, 14.32], [7.318, 5.254, 16.407], [2.891, 4.068, 18.97], [3.134, 5.789, 20.802], [9.575, 8.117, 14.005], [7.758, 9.07, 16.506], [6.472, 8.765, 16.951], [8.651, 0.664, 13.439], [4.037, 2.45, 16.656], [0.987, 8.747, 14.829], [5.447, 7.515, 18.988], [9.579, 2.565, 14.979], [5.941, 0.565, 19.122]]}, "structure_after_r2SCAN": {"cell_angstrom": [10.5, 10.5, 30.0], "elements": "Si Si O O Si O Si O Si Si O O O O O O Si O O Si O O Si O O O O O Si O O O O Si O O Si Si O O Si O Si Si O O Si Si O O O O O O Si O O O O O O O Si O O Si O Si Si O O Si O O O Hf Hf O Hf Hf O Hf Hf O O O O O O Hf O O O O O O O O O Hf Hf O O O Hf Hf O O O Hf O O O O Hf O Hf O O Hf Hf O Hf Hf Hf Hf O O O O O Hf O Hf O O O O O Hf O O O Hf Sc O Sc O Sc O O Sc O O O O O B Sc O O B B O O Sc B O B O O O B O", "tags": "101011110001111000100001101100000001100111100011101010011100011000010001112212221112122122111221222121121112122221211122121121211122221121211122111111111111111111111111111111", "positions_angstrom": [[0.416, 5.033, 13.9], [3.743, 7.962, 6.279], [0.836, 9.68, 17.307], [6.683, 7.696, 8.174], [9.854, 4.987, 10.976], [1.359, 7.976, 9.533], [6.921, 0.844, 11.632], [2.708, 5.612, 9.343], [7.82, 4.75, 7.332], [2.595, 2.684, 7.608], [5.491, 1.182, 6.445], [2.516, 0.422, 15.844], [8.328, 7.351, 12.599], [7.311, 0.42, 13.154], [5.953, 10.316, 10.804], [7.615, 5.301, 8.85], [2.109, 6.927, 8.588], [10.08, 1.79, 8.444], [6.506, 6.737, 10.618], [6.416, 6.373, 9.058], [4.412, 10.348, 8.407], [3.906, 3.559, 7.927], [4.159, 0.345, 6.871], [6.199, 2.309, 11.72], [8.362, 0.87, 10.869], [9.396, 4.462, 7.168], [3.816, 2.956, 12.691], [4.099, 1.527, 10.459], [6.806, 7.455, 6.562], [1.114, 6.364, 7.456], [6.284, 1.548, 8.941], [2.072, 2.208, 9.044], [2.573, 7.153, 5.426], [4.028, 4.717, 9.048], [5.128, 5.672, 8.395], [10.454, 3.7, 10.138], [10.235, 7.908, 9.625], [6.64, 1.864, 7.376], [7.368, 5.939, 6.306], [1.928, 5.045, 14.423], [2.678, 1.547, 16.997], [0.286, 4.985, 12.301], [9.74, 0.086, 11.238], [9.496, 8.738, 6.634], [3.752, 9.564, 5.978], [1.523, 3.654, 6.935], [1.783, 9.47, 15.953], [0.533, 2.253, 9.653], [4.57, 4.11, 10.452], [0.493, 5.216, 5.239], [8.313, 4.936, 11.467], [6.892, 3.44, 7.099], [7.798, 4.138, 19.204], [9.544, 8.254, 8.195], [1.056, 6.641, 5.864], [9.974, 6.396, 10.139], [9.839, 9.105, 10.633], [0.432, 1.091, 10.803], [3.296, 7.754, 7.843], [2.926, 1.389, 6.717], [8.011, 1.134, 6.978], [9.6, 10.314, 12.88], [4.694, 2.764, 11.324], [10.473, 7.84, 5.681], [5.292, 7.533, 5.946], [9.605, 1.288, 6.95], [10.063, 10.273, 6.569], [5.143, 0.604, 9.627], [0.107, 3.94, 6.231], [7.954, 8.522, 6.092], [10.096, 2.412, 5.842], [7.382, 6.233, 11.931], [8.466, 5.258, 16.917], [8.126, 9.579, 20.46], [1.538, 4.145, 22.926], [8.257, 0.644, 24.308], [6.795, 2.426, 19.571], [4.256, 7.65, 22.732], [3.011, 0.646, 24.317], [5.672, 2.396, 23.207], [6.23, 5.723, 12.943], [1.281, 9.247, 19.307], [1.435, 2.468, 19.409], [9.508, 4.148, 22.722], [8.464, 1.448, 18.868], [9.507, 0.647, 22.725], [4.307, 2.4, 24.684], [2.881, 9.563, 20.577], [4.256, 0.65, 22.73], [0.424, 5.896, 23.207], [2.909, 2.341, 20.796], [8.126, 5.909, 20.92], [0.162, 2.465, 21.07], [9.505, 7.648, 22.722], [1.537, 7.648, 22.927], [5.391, 9.344, 20.959], [9.555, 2.399, 24.682], [7.115, 9.397, 24.731], [7.114, 5.892, 24.736], [6.638, 9.24, 19.016], [5.671, 9.396, 23.209], [0.043, 4.057, 19.054], [5.298, 3.996, 19.116], [1.864, 2.397, 24.743], [9.161, 7.696, 20.61], [9.298, 0.735, 20.662], [0.035, 7.634, 19.181], [1.865, 9.397, 24.742], [0.116, 9.381, 21.07], [3.009, 7.646, 24.319], [6.786, 0.646, 22.916], [4.257, 4.154, 22.732], [1.536, 0.646, 22.929], [0.315, 0.662, 19.268], [0.424, 2.396, 23.211], [5.4, 2.377, 21.096], [6.681, 5.862, 19.39], [5.396, 5.892, 21.006], [9.556, 9.393, 24.682], [8.26, 7.643, 24.308], [9.241, 4.183, 20.672], [7.113, 2.394, 24.73], [4.172, 0.65, 20.5], [3.965, 7.689, 20.553], [0.423, 9.396, 23.21], [1.366, 5.941, 19.273], [6.787, 4.146, 22.917], [10.342, 6.414, 14.542], [0.874, 5.765, 17.263], [2.925, 0.975, 18.578], [6.783, 7.644, 22.924], [3.009, 4.146, 24.318], [9.555, 5.894, 24.679], [8.26, 4.144, 24.306], [0.165, 5.824, 21.012], [8.266, 9.81, 17.56], [4.306, 5.897, 24.694], [8.07, 2.396, 21.126], [1.863, 5.897, 24.738], [3.964, 4.156, 20.657], [9.276, 2.299, 16.248], [7.766, 7.523, 19.093], [4.308, 9.399, 24.688], [5.669, 5.894, 23.215], [4.79, 7.448, 16.585], [8.241, 8.915, 15.337], [10.105, 4.261, 16.986], [9.036, 1.848, 13.942], [1.823, 6.586, 15.692], [5.393, 6.939, 14.822], [10.052, 3.872, 14.749], [4.221, 4.308, 17.372], [2.528, 7.633, 19.037], [2.945, 8.361, 16.19], [1.209, 2.277, 17.302], [6.154, 5.669, 17.274], [1.558, 2.237, 13.56], [2.654, 2.614, 13.175], [9.728, 0.715, 17.452], [3.484, 5.907, 16.692], [6.987, 5.182, 15.083], [6.163, 5.983, 14.29], [7.231, 5.38, 16.414], [2.674, 4.167, 18.95], [2.878, 5.891, 20.786], [9.486, 8.166, 14.018], [7.632, 9.16, 16.502], [6.335, 8.848, 16.911], [8.63, 0.683, 13.423], [3.822, 2.583, 16.595], [0.845, 8.849, 14.816], [5.217, 7.621, 18.952], [9.462, 2.639, 14.943], [5.724, 0.664, 19.112]]}, "run_times": ["melt and quench of 2 cells with the learned potential PET-MAD, 64 runs (174 atoms): 3,039 to 5,379 s each on 4 vCPUs (AMD EPYC).", "r²SCAN relaxation, 127 runs (174 atoms): 98 to 826 s each on 16 vCPUs (AMD EPYC, Intel Xeon).", "HSE06 single point, 4 runs (174 atoms): 584 to 919 s each on 16 vCPUs (AMD EPYC, Intel Xeon)."]}